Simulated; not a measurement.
{"formula": "Mg3In4Ga", "space_group": "I4/mmm", "property": "relaxed structure and formation energy", "method": {"name": "r²SCAN", "program": "dft", "known_error": "On alloys and other crystals with few anions or none in our tests, it missed measured formation enthalpies by 0.05 eV per atom and volumes by 1.5% on average. Its competing phases and elements may have used any of our builds. Put on one zero, their energies agreed within 0.13 meV per atom in nine of ten, but about one magnetic run in fifty ended in another state."}, "notes": ["The hull is built from a list of measured and predicted phases of these elements, in the same method. Most of those were relaxed by a learned potential and then loosely by DFT, which in a few left the potential's cell as it was.", "The states at the Fermi level are averaged over about 0.1 eV.", "A label such as Mg1 counts that element's sites, in the structure's order.", "The formation energy is relative to hcp Mg, tetragonal In and α-Ga."], "structure": {"cell": {"a": 4.528, "c": 17.592}, "sites": [["Mg", "2a", 0, 0, 0], ["Mg", "4e", 0, 0, 0.2488], ["In", "8g", 0, 0.5, 0.1251], ["Ga", "2b", 0, 0, 0.5]], "relaxed_in": "r²SCAN", "before_relaxation": {"source": "a calculated one from the Alexandria database", "space_group": "C2/m", "cell": {"a": 17.945, "b": 4.62, "c": 4.626, "beta": 103.41}, "sites": [["Mg", "2a", 0, 0, 0], ["Mg", "4i", 0.2489, 0, 0.2489], ["In", "4i", 0.1245, 0, 0.6248], ["In", "4i", 0.3755, 0, 0.876], ["Ga", "2d", 0, 0.5, 0.5]]}}, "values": {"formation_energy_eV_per_atom": -0.077, "energy_above_hull_meV_per_atom": 51, "cohesive_energy_eV_per_atom": 2.27, "band_gap_eV": 0.0, "states_at_fermi_level_per_eV_per_atom": 0.4, "unenhanced_sommerfeld_coefficient_mJ_per_K2_per_mol_of_atoms": 0.94, "density_g_per_cm3": 5.54, "volume_Å3_per_atom": 22.54, "magnetic_order": "none", "dimensions_of_bonding": 3, "is_polar": false, "nearest_neighbours_Å": {"Mg–In": 3.14, "In–Ga": 3.16}, "neighbours": {"Mg1": "8 In at 3.16 Å and 4 Ga at 3.20 Å [cuboctahedron]", "Mg2": "8 In (4 at 3.14 and 4 at 3.17 Å) and 4 Mg at 3.20 Å [cuboctahedron]", "In": "6 Mg (2 at 3.14, 2 at 3.16 and 2 at 3.17 Å), 2 Ga at 3.16 Å and 4 In at 3.20 Å [cuboctahedron]", "Ga": "8 In at 3.16 Å and 4 Mg at 3.20 Å [cuboctahedron]"}, "lowest_mixture_of_other_formulas": [{"formula": "Mg3In4", "space_group": "Cmmm", "share_of_atoms": 0.5, "formation_energy_eV_per_atom": -0.123, "structure_is_by_analogy": true}, {"formula": "MgInGa", "space_group": "F-43m", "share_of_atoms": 0.375, "formation_energy_eV_per_atom": -0.144, "structure_is_from": "Alexandria"}, {"formula": "Mg2In5", "space_group": "P4/mbm", "share_of_atoms": 0.125, "formation_energy_eV_per_atom": -0.096, "structure_is_by_analogy": true}], "energy_above_that_mixture_meV_per_atom": 51}, "notes_on_the_results": {"notes": ["DFT reaches this structure both by itself and after a learned potential has taken the relaxation's first steps. No distortion of lower symmetry was looked for, except any that an order of spins or orbitals brings, so the crystal may be unstable against one.", "The crystal's relaxation began in space group C2/m with 8 atoms in the primitive cell, and ended within 0.03 Å of the higher symmetry of space group I4/mmm.", "Another structure of this formula, one from Alexandria in space group C2/m, lies 2 meV per atom below the crystal, which counts as a tie, and has nearly the same volume.", "No moments survive from a start with parallel spins."]}, "run_times": {"relaxation_and_ground_state": ["The learned potential PET-MAD, first guess at the structure, which DFT may not use (8 atoms): 13 s on 4 vCPUs (Intel Xeon).", "r²SCAN single point, 4 runs (8 atoms): from 9 s (192 k-points, light settings) to 26 s (48 k-points, spin-polarised) on 4 vCPUs, summing to 68 s.", "r²SCAN relaxation, 4 runs (8 atoms): from 9 s (72 k-points, 4 steps) to 29 s (243 k-points, 9 steps) on 4 vCPUs (Intel Xeon), summing to 60 s.", "r²SCAN relaxation (8 atoms, 512 k-points, 5 steps): 18 s on 16 vCPUs (Intel Xeon).", "r²SCAN single point with band energies (8 atoms, 243 k-points, bands at 338 k-points): 11 s on 16 vCPUs (AMD EPYC).", "Together these used 17 vCPU-minutes."]}}